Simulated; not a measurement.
{"formula": "Ca2(BO3)Cl", "space_group": "P2_1/c", "property": "large polarons", "method": {"name": "r²SCAN, by Fröhlich's model and Feynman's solution of it, from the band masses, the Born charges and the vibrations at Γ", "program": "dft", "known_error": "In our tests on six simple semiconductors and halides, the electrons' coupling lay within 20% of the value that follows from measurements in five (listed by Devreese, arXiv:cond-mat/0004497) and was half of it in CuCl (whose measured phonon we took from memory), and holes, edges of d or f bands and compounds of Pb, Bi or Po weren't tested."}, "notes": ["Masses are in electron masses, at the polar phonons' energy from each band edge, and α is the Fröhlich coupling. The model leaves out short-range forces, which can trap a carrier whatever its α.", "Here k is in the reciprocal vectors of the cell that is given.", "The remaining notes are on the crystal's structure and ground state.", "The gap in r²SCAN is typically 20 to 30% too narrow, by our tests."], "values": {"electron_frohlich_coupling": 2.4, "electron_polaron_binding_meV": 139, "electron_polaron_mass_m_e": 0.81, "hole_frohlich_coupling": 8.3, "hole_polaron_binding_meV": null, "hole_polaron_mass_m_e": null, "mean_longitudinal_polar_phonon_meV": 56}, "structure": {"cell": {"a": 3.937, "b": 8.69, "c": 12.383, "beta": 100.43}, "sites": [["Ca", "4e", 0.1703, 0.1205, 0.1169], ["Ca", "4e", 0.2049, 0.6179, 0.1389], ["B", "4e", 0.2095, 0.1337, 0.8442], ["O", "4e", 0.0166, 0.1403, 0.9273], ["O", "4e", 0.2761, 0.2299, 0.2954], ["O", "4e", 0.3013, 0.5098, 0.3117], ["Cl", "4e", 0.3033, 0.6267, 0.9119]], "relaxed_in": "r²SCAN", "starting_structure": "a measured one from the Crystallography Open Database"}, "ground_state": {"method": "r²SCAN", "program": "dft", "energy_above_hull_meV_per_atom": 0, "magnetic_order": "none"}, "notes_on_the_results": {"notes": ["ε∞ is 2.90 and ε₀ is 7.37, and 1/ε∞ − 1/ε₀, as a mean over directions, is 0.209. The longitudinal polar modes that screen most lie between 29 and 160 meV. One mean stands for them only roughly.", "Electrons, at Γ: the conductivity mass is 0.50, and α uses ⟨√m⟩² = 0.50. Summed over the polar modes, α is 2.40, and with a mean phonon of 56 meV the length √(ħ/2mω) is 11.7 Å. The polaron is bound by 139 meV, and its mass is 0.81.", "Holes, at the zone-boundary point k = (0.5, 0, 0): the conductivity mass is 4.9, and α uses ⟨√m⟩² = 5.9. Summed over the polar modes, α is 8.30, and with a mean phonon of 55 meV the length √(ħ/2mω) is 3.4 Å. The polaron is bound by 565 meV, and its mass is 320. By direction and band, the masses run from about 3.1 to 13 or more, so one mass stands for them only roughly. The polaron's binding and mass count as no value, since so strongly coupled a carrier may well trap itself and hop, which a large polaron's model doesn't describe."]}, "run_times": {"this_property": ["r²SCAN DFPT Γ-point phonons, permittivity and Born charges with their ground state (28 atoms, 24 k-points, further k-points of its own for the field's response): 64 s on 16 vCPUs (AMD EPYC).", "r²SCAN single point with band energies, 2 runs (28 atoms, 24 k-points, bands at 105 k-points): 22 to 30 s each on 16 vCPUs (AMD EPYC).", "Together these used 31 vCPU-minutes."]}}